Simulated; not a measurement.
{"formula": "Ba2CuOsO6", "space_group": "I4/mmm", "property": "phonon spectrum", "method": {"name": "harmonic phonons by finite displacements in r²SCAN", "program": "The DFT code for the forces and phonopy 4.13 for the interpolation, with our own scripts for the force constants and sums", "known_error": "In our tests on crystals that r²SCAN makes magnetic metals, the highest optical frequency at Γ, without any longitudinal shift, was typically 4% from the measured one and at worst 19% (12 crystals), but it gave a stable ferromagnet (hcp Co) a large imaginary mode in two programs."}, "notes": ["The force constants are from frozen waves at 4 distinct wavevectors, on a superlattice that is at least 11 Å across.", "The electrons are smeared by 0.15 eV, which weakens any anomaly that comes from the Fermi surface.", "The sums over the modes are given whether or not the crystal survives to each temperature, and leave out anharmonicity, thermal expansion, the electrons' part and the spins' part.", "The k-points can move a metal's low modes far: in our tests a denser mesh raised one by half in one metal, and made a large imaginary one real in another.", "The spectrum is that of this magnetic state, and weak moments that the real metal lacks could hide an instability.", "An instability that the Fermi surface causes between the calculated wavevectors could be missed, as could a weak one to a uniform strain.", "The Debye temperature is that of a Debye spectrum with the same mean frequency, and can lie far from the usual one, which rests on the sound waves.", "The dispersion's lines are in the reciprocal axes of the conventional cell, and run from Γ up to the wave that doubles the primitive cell. A point with * is interpolated, which is least sure for the lowest branches, and can make a real mode imaginary.", "Wavevectors q are in the reciprocal axes of the conventional cell.", "The values leave out spin–orbit coupling.", "The remaining notes are on the crystal's structure and ground state.", "r²SCAN binds monovalent Cu in oxides too weakly against divalent Cu and the metal, by about 0.1 eV for each Cu atom in our test against measurement. So it makes Cu₂O unstable against CuO and Cu, though the real one is stable.", "Without a U, r²SCAN can turn an insulating oxide or halide with moments into a metal.", "The magnetic orders were compared without spin–orbit coupling, which is strong on Os, and can change which is lowest.", "r²SCAN can give a metal moments that are too large, or that the real one lacks, and can choose the wrong order."], "caution": "Some of these results are doubtful; see the notes after them.", "values": {"has_imaginary_modes": false, "highest_frequency_cm-1": 680, "optical_frequencies_at_gamma_cm-1": [75, 101, 104, 104, 114, 124, 124, 128, 144, 144, 216, 216, 270, 271, 271, 324, 324, 330, 353, 353, 357, 385, 486, 585, 585, 591, 680], "frequencies_at_zone_boundary_cm-1": {"q = (1/2, 0, 1/2)": [67, 68, 82, 84, 93, 98, 113, 125, 135, 151, 158, 170, 176, 198, 200, 248, 276, 292, 313, 324, 334, 340, 373, 391, 446, 481, 487, 516, 601, 622], "q = (1/2, 1/2, 0)": [78, 80, 87, 92, 92, 115, 115, 128, 130, 143, 150, 195, 207, 211, 229, 271, 271, 296, 300, 353, 354, 356, 361, 407, 410, 469, 563, 575, 582, 584], "q = (0, 0, 1)": [83, 83, 84, 89, 89, 94, 104, 105, 121, 121, 146, 194, 194, 224, 224, 279, 284, 284, 293, 339, 339, 340, 340, 391, 391, 489, 580, 580, 598, 614]}, "dispersion_cm-1": {"(ζ, 0, 0)": {"ζ = 0": [0, 0, 0, 75, 101, 105, 105, 114, 124, 124, 128, 144, 144, 216, 216, 270, 271, 271, 324, 324, 330, 353, 353, 357, 385, 486, 585, 585, 591, 680], "ζ = 1/2*": [37, 72, 84, 85, 103, 105, 120, 124, 130, 153, 157, 166, 183, 199, 200, 257, 265, 293, 313, 321, 336, 341, 376, 390, 443, 457, 483, 562, 593, 611], "ζ = 1": [83, 83, 84, 89, 89, 94, 104, 105, 121, 121, 146, 194, 194, 224, 224, 279, 284, 284, 293, 339, 339, 340, 340, 391, 391, 489, 580, 580, 598, 614]}, "(ζ, ζ, 0)": {"ζ = 0": [0, 0, 0, 75, 101, 105, 105, 114, 124, 124, 128, 144, 144, 216, 216, 270, 271, 271, 324, 324, 330, 353, 353, 357, 385, 486, 585, 585, 591, 680], "ζ = 1/4*": [55, 57, 87, 94, 97, 101, 120, 121, 130, 140, 141, 161, 175, 199, 213, 265, 270, 282, 307, 335, 352, 355, 356, 380, 397, 482, 525, 573, 587, 638], "ζ = 1/2": [78, 80, 87, 92, 92, 115, 115, 128, 130, 143, 150, 195, 207, 211, 229, 271, 271, 296, 300, 353, 354, 356, 361, 407, 410, 469, 563, 575, 582, 584]}, "(0, 0, ζ)": {"ζ = 0": [0, 0, 0, 75, 101, 105, 105, 114, 124, 124, 128, 144, 144, 216, 216, 270, 271, 271, 324, 324, 330, 353, 353, 357, 385, 486, 585, 585, 591, 680], "ζ = 1/2*": [52, 52, 71, 85, 93, 106, 106, 118, 124, 124, 128, 166, 166, 220, 220, 279, 279, 282, 327, 327, 337, 350, 350, 357, 374, 525, 543, 583, 583, 667], "ζ = 1": [83, 83, 84, 89, 89, 94, 104, 105, 121, 121, 146, 194, 194, 224, 224, 279, 284, 284, 293, 339, 339, 340, 340, 391, 391, 489, 580, 580, 598, 614]}}, "density_of_states": {"bin_width_cm-1": 40, "percent_of_modes": [1, 6, 17, 13, 8, 6, 6, 6, 11, 7, 2, 2, 3, 3, 6, 2, 1]}, "mean_frequency_cm-1": 268, "mean_frequency_by_element_cm-1": {"Ba": 102, "Cu": 168, "Os": 194, "O": 352}, "debye_temperature_of_the_mean_frequency_K": 514, "widest_gap_cm-1": 19, "branch_groups": [{"branches": 15, "range_cm-1": [0, 229], "kinetic_energy_percent": {"Ba": 40, "O": 26, "Cu": 20, "Os": 14}}, {"branches": 15, "range_cm-1": [248, 680], "kinetic_energy_percent": {"O": 94}}], "zero_point_energy_meV_per_atom": 49.8, "vibrational_free_energy_meV_per_atom": {"50 K": 49, "100 K": 47, "200 K": 33, "298 K": 10, "600 K": -98, "1000 K": -300}, "vibrational_entropy_J_per_K_mol_atoms": {"50 K": 2.5, "100 K": 8.0, "200 K": 18.2, "298 K": 26.0, "600 K": 41.9, "1000 K": 54.3}, "isochoric_heat_capacity_J_per_K_mol_atoms": {"50 K": 5.1, "100 K": 11.2, "200 K": 18.1, "298 K": 21.1, "600 K": 23.8, "1000 K": 24.5}, "isochoric_specific_heat_at_298_K_J_per_g_K": 0.338, "mean_on_site_force_constant_N_per_m": {"Ba": 95, "Cu": 119, "Os": 652, "O": 138}, "rms_displacement_along_one_axis_at_298_K_Å": {"Ba": 0.088, "Cu": 0.086, "Os": 0.067, "O": 0.101}, "rms_displacement_along_one_axis_at_0_K_Å": {"Ba": 0.037, "Cu": 0.043, "Os": 0.027, "O": 0.062}, "rms_displacement_by_axis_at_298_K_Å": {"Ba": {"c": 0.093, "perpendicular to c": 0.085}, "Cu": {"c": 0.109, "perpendicular to c": 0.072}, "Os": {"c": 0.068, "perpendicular to c": 0.066}, "O": {"c": 0.103, "perpendicular to c": 0.1}}}, "structure": {"cell": {"a": 5.57, "c": 8.592}, "sites": [["Ba", "4d", 0, 0.5, 0.25], ["Cu", "2a", 0, 0, 0], ["Os", "2b", 0, 0, 0.5], ["O", "4e", 0, 0, 0.2785], ["O", "8h", 0.2548, 0.2548, 0]], "relaxed_in": "r²SCAN", "starting_structure": "a calculated one from the Materials Project"}, "ground_state": {"method": "r²SCAN", "program": "dft", "energy_above_hull_meV_per_atom": 16, "magnetic_order": "ferromagnetic"}, "notes_on_the_results": {"notes": ["The zone's boundary is listed only where a wave doubles the cell. The softest mode there has 44% of its kinetic energy on Ba, 38% on Os and 18% on O, and moves the atoms mostly perpendicular to c.", "It's calculated as a metal, without LO–TO splitting, so if the real crystal has a gap, the top of each band of modes may be too low.", "The forces are those of its calculated ferromagnetic order at 0 K.", "The remaining notes are on the crystal's structure and ground state.", "The crystal's relaxation began in space group I4/m with 10 atoms in the primitive cell, and ended within 0.03 Å of the higher symmetry of space group I4/mmm."]}, "run_times": {"this_property": ["r²SCAN single point (10 atoms, 8×8×8 k-mesh, spin-polarised): 24 s on 4 vCPUs (AMD EPYC).", "r²SCAN single point, 31 runs (spin-polarised): from 34 s (10 atoms, 8×8×8 k-mesh) to 1.7 min (20 atoms, 256 k-points) on 16 vCPUs (AMD EPYC), summing to 37 min.", "phonopy, phonon spectrum and thermal properties from given force constants (10 atoms): 2 s on 4 vCPUs (AMD EPYC).", "phonopy, phonon density of states from given force constants (10 atoms): 2 s on 4 vCPUs (AMD EPYC).", "phonopy, phonon dispersion from given force constants (10 atoms): 2 s on 4 vCPUs (AMD EPYC).", "Together these used 9.8 vCPU-hours."]}}